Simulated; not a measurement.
{"formula": "ScNbO4", "space_group": "P2/c", "property": "Seebeck coefficient against doping and temperature", "of": {"carriers": "holes"}, "method": {"name": "Boltzmann equation at a constant relaxation time, on r²SCAN's bands with spin–orbit coupling", "program": "The DFT code and BoltzTraP2 26.3.1", "known_error": "In our only tests with gaps over 1 eV in r²SCAN, on three oxides and TiCoSb, whose gaps reach 2.2 eV, it fell short of all 14 measured coefficients, typically by a third."}, "notes": ["BoltzTraP2 interpolated the bands from 331 k-points that symmetry leaves distinct, and misses further points near the edges by about 1 meV.", "Each mass is that of one parabolic band with as many holes and the same conductivity or Seebeck coefficient.", "The values without an axis are for grains of all orientations side by side. In so low a symmetry the axes are the conductivity's principal ones, which are found anew at each doping and temperature.", "While one sign of carrier conducts, the coefficient depends on how the relaxation time changes with energy, and not on its length. The second set of values has scattering in proportion to the density of states, which in doped crystals missed measurements by more, nearly always falling short, and sometimes had the wrong sign.", "Doping only moves the Fermi level in the static crystal's bands, which is crude at 10²¹ per cm³. Phonon drag and polarons are left out, and whether the crystal can be so doped or so heated isn't calculated.", "The remaining notes are on the crystal's structure and ground state.", "In a wide-gap oxide of Ti, V, Nb, Ta, Mo or W, the gap in r²SCAN is typically 0 to 15% below the measured edge of absorption, by our tests."], "caution": "Some of these results are doubtful; see the notes after them.", "structure": {"cell": {"a": 4.822, "b": 5.688, "c": 5.092, "beta": 91.07}, "sites": [["Sc", "2e", 0, 0.1824, 0.25], ["Nb", "2f", 0.5, 0.6839, 0.25], ["O", "4g", 0.2361, 0.1144, 0.5927], ["O", "4g", 0.2815, 0.3938, 0.0622]], "relaxed_in": "r²SCAN", "starting_structure": "a calculated one from the Materials Project"}, "values": {"net_doping_per_cm3": [1e+18, 1e+19, 1e+20, 1e+21], "seebeck_coefficient_microvolt_per_K": {"300 K": [749, 551, 354, 172], "600 K": [839, 641, 443, 249], "900 K": [879, 680, 482, 285]}, "seebeck_coefficient_with_scattering_by_density_of_states_microvolt_per_K": {"300 K": [664, 466, 273, 112], "600 K": [781, 582, 385, 199], "900 K": [841, 642, 444, 252]}, "seebeck_coefficient_by_axis_microvolt_per_K": {"best conducting": {"300 K": [727, 529, 332, 150], "600 K": [818, 620, 422, 246], "900 K": [873, 675, 477, 279]}, "second": {"300 K": [763, 565, 368, 182], "600 K": [839, 641, 443, 230], "900 K": [862, 664, 466, 270]}, "third": {"300 K": [774, 576, 380, 199], "600 K": [870, 672, 474, 279], "900 K": [905, 707, 508, 310]}}, "conductivity_over_relaxation_time_1e18_per_ohm_m_s": {"300 K": [0.0088, 0.087, 0.87, 8.0], "600 K": [0.007, 0.07, 0.69, 6.7], "900 K": [0.0059, 0.059, 0.59, 5.8]}, "conductivity_over_relaxation_time_by_axis_1e18_per_ohm_m_s": {"best conducting": {"300 K": [0.012, 0.12, 1.2, 10], "600 K": [0.008, 0.079, 0.79, 7.4], "900 K": [0.0064, 0.064, 0.64, 6.2]}, "second": {"300 K": [0.009, 0.09, 0.9, 8.8], "600 K": [0.0076, 0.076, 0.76, 7.3], "900 K": [0.0062, 0.062, 0.61, 5.9]}, "third": {"300 K": [0.0053, 0.053, 0.53, 5.3], "600 K": [0.0053, 0.053, 0.53, 5.4], "900 K": [0.0052, 0.052, 0.52, 5.2]}}, "fermi_level_below_the_valence_band_top_eV": {"300 K": [-0.16, -0.1, -0.04, 0.04], "600 K": [-0.38, -0.26, -0.14, -0.01], "900 K": [-0.62, -0.44, -0.26, -0.08]}, "conductivity_mass_in_electron_masses": {"300 K": [3.2, 3.2, 3.2, 3.5], "600 K": [4.0, 4.0, 4.1, 4.2], "900 K": [4.8, 4.8, 4.8, 4.9]}, "seebeck_mass_in_electron_masses": {"300 K": [7.2, 7.2, 7.3, 7.5], "600 K": [7.3, 7.3, 7.3, 7.3], "900 K": [6.6, 6.6, 6.6, 6.5]}, "highest_power_factor_over_relaxation_time_1e10_W_per_m_K2_s": {"300 K": 24, "600 K": 41, "900 K": 47}, "doping_at_that_power_factor_per_cm3": {"300 K": 1e+21, "600 K": 1e+21, "900 K": 1e+21}, "seebeck_coefficient_at_that_power_factor_microvolt_per_K": {"300 K": 172, "600 K": 249, "900 K": 285}, "gap_of_these_bands_eV": 3.99}, "ground_state": {"method": "r²SCAN", "program": "dft", "energy_above_hull_meV_per_atom": 0, "magnetic_order": "none"}, "notes_on_the_results": {"notes": ["The bands have a gap of 3.99 eV, against a gap of 3.99 eV without spin–orbit coupling.", "Within 0.3 eV of their top, the valence bands have maxima at a point near k = (0.07, 0, −0.35) (2 valleys), at the zone-boundary point k = (0.5, 0, 0) (one valley, 0.03 eV lower), at Γ (one valley, 0.07 eV lower) and at a point near k = (0, 0, 0.18) (2 valleys, 0.21 eV lower). Here k is in the reciprocal axes of the conventional cell. Valleys with a barrier of under 15 meV between them count as one.", "The highest power factor is sought among the dopings of 10¹⁷ to 10²¹ per cm³ that give the coefficient the carriers' own sign, and leave the Fermi level within 0.5 eV of the gap. At 300, 600 and 900 K it is still rising at one of those limits."]}, "run_times": {"this_property": ["r²SCAN+SOC single point with band energies, 3 runs (12 atoms, 72 k-points): from 20 s (bands at 19 k-points) to 55 s (bands at 259 k-points) on 16 vCPUs (AMD EPYC), summing to 99 s.", "BoltzTraP2, band interpolation and Boltzmann transport (12 atoms, 14 bands, 331 irreducible k-points): 9 s on 4 vCPUs (Intel Xeon).", "BoltzTraP2, band interpolation and search for valleys (12 atoms, 14 bands, 331 irreducible k-points): 4 s on 4 vCPUs (Intel Xeon).", "Together these used 27 vCPU-minutes."]}}